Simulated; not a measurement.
{"formula": "Mg3CoPd2In3", "space_group": "P-62m", "property": "magnetic moments under pressure", "method": {"name": "r²SCAN, from cells of slightly less and more volume with the shape and atoms relaxed, at 0 K", "program": "dft", "known_error": "In our tests of r²SCAN on three strongly magnetic metals, the net moment's fall with pressure was within 12% of the measured one in two of them, but three times too small in YFe₂, and in 29 crystals whose d ln m/d ln V was 1 or more, another meta-GGA found no magnetic order in half, and typically differed by a factor of two in the rest."}, "notes": ["The remaining notes are on the crystal's structure and ground state.", "r²SCAN puts the magnetic metals Cr, Fe and Co too low in energy beside many of their compounds, so one that has been made can seem unstable, most of all where that element is among its competing phases.", "r²SCAN can give a metal moments that are too large, or that the real one lacks, and can choose the wrong order."], "caution": "The crystal's structure or ground state is in some doubt; see the notes after the results.", "values": {"log_moment_slope_with_log_volume": 2.62, "hydrostatic_bulk_modulus_GPa": 79.0}, "structure": {"cell": {"a": 7.644, "c": 3.22}, "sites": [["Mg", "3f", 0.3897, 0, 0], ["Co", "1a", 0, 0, 0], ["Pd", "2d", "1/3", "2/3", 0.5], ["In", "3g", 0.724, 0, 0.5]], "relaxed_in": "r²SCAN", "starting_structure": "a calculated one from the Alexandria database"}, "ground_state": {"method": "r²SCAN", "program": "dft", "energy_above_hull_meV_per_atom": 66, "magnetic_order": "antiferromagnetic"}, "notes_on_the_results": {"notes": ["With 2% less and more volume (steps of 0.02 in ln V), and the shape and atoms relaxed, in the same magnetic order, the pressure changes by +1.68 and −1.48 GPa, which is a bulk modulus of 79.0 GPa. Each 1% of volume changes a by 0.26% and c by 0.48%.", "The integral of the spin density's size, which is 0.19 μB per atom, changes by −4.75% when squeezed and by +5.73% when stretched, so d ln m/d ln V is 2.62.", "The remaining notes are on the crystal's structure and ground state.", "In its magnetic order, a distortion shifts atoms by up to 0.01 Å, which is averaged out in the structure that is given."]}, "run_times": {"this_property": ["r²SCAN relaxation in a fixed cell, 8 runs (18 atoms, 300 k-points, spin-polarised): from 1.8 min to 3.7 min (both of those: 3 steps) on 16 vCPUs, summing to 24 min."]}}